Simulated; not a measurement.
{"formula": "ScCoRuIn", "space_group": "F-43m", "property": "magnetic ordering temperature, exchange couplings and magnons", "method": {"name": "r²SCAN linear response, with a classical Monte Carlo", "program": "The DFT code and UppASD 6.0.2"}, "notes": ["The spins are turned slightly, with all the electrons free to relax, and the energy is mapped on E = −Σ J e·e over pairs of unit vectors, so a positive J favours parallel spins.", "The Curie–Weiss temperature is much rougher than an ordering temperature, and can have the wrong sign where couplings compete.", "A coupling's neighbours are the number of such pairs that an atom of its first site has, on average.", "The remaining notes are on the crystal's structure and ground state.", "r²SCAN puts the magnetic metals Cr, Fe and Co too low in energy beside many of their compounds, so one that has been made can seem unstable, most of all where that element is among its competing phases.", "r²SCAN can give a metal moments that are too large, or that the real one lacks, and can choose the wrong order."], "caution": "Some of these results are doubtful; see the notes after them.", "structure": {"cell": {"a": 6.352}, "sites": [["Sc", "4a", 0, 0, 0], ["Co", "4c", 0.25, 0.25, 0.25], ["Ru", "4d", 0.75, 0.75, 0.75], ["In", "4b", 0.5, 0.5, 0.5]], "relaxed_in": "r²SCAN", "starting_structure": "a calculated one from the Open Quantum Materials Database"}, "values": {"neel_temperature_K": 304, "mean_field_temperature_K": 425, "curie_weiss_temperature_K": -365, "model_keeps_the_order": true, "magnon_bandwidth_meV": 286, "fastest_magnon_speed_km_per_s": 140, "mean_spins_with_what_they_induce_μB": {"Co": 0.82}, "chief_couplings": [{"pair": "Co–Co", "distance_Å": 4.49, "neighbours": 6, "spins": "parallel", "J_meV": -0.32}, {"pair": "Co–Co", "distance_Å": 4.49, "neighbours": 6, "spins": "opposed", "J_meV": -0.06}, {"pair": "Co–Co", "distance_Å": 6.35, "neighbours": 6, "spins": "opposed", "J_meV": -18.7}, {"pair": "Co–Co", "distance_Å": 7.78, "neighbours": 6, "spins": "parallel", "J_meV": 1.2}, {"pair": "Co–Co", "distance_Å": 7.78, "neighbours": 18, "spins": "67% opposed", "J_meV": 0.6}, {"pair": "Co–Co", "distance_Å": 8.98, "neighbours": 6, "spins": "parallel", "J_meV": 0.6}, {"pair": "Co–Co", "distance_Å": 8.98, "neighbours": 6, "spins": "parallel", "J_meV": 0.2}, {"pair": "Co–Co", "distance_Å": 10.04, "neighbours": 12, "spins": "opposed", "J_meV": 0.25}, {"pair": "Co–Co", "distance_Å": 10.04, "neighbours": 12, "spins": "parallel", "J_meV": 0.14}, {"pair": "Co–Co", "distance_Å": 12.7, "neighbours": 6, "spins": "parallel", "J_meV": -1.0}]}, "ground_state": {"method": "r²SCAN", "program": "dft", "energy_above_hull_meV_per_atom": 119, "magnetic_order": "antiferromagnetic"}, "notes_on_the_results": {"notes": ["In this calculation it is a metal. The moment on Sc (0.11 μB) counts as induced, and not as a spin. Induced moments are by Hirshfeld's partitioning.", "All of one atom's couplings add up to: Co +111 meV. In such a sum each counts as positive where it favours this order. The model fades them out between 12 and 24 Å, and each sum is of the faded ones, though the chief couplings are given whole. In the model, parallel spins lie 102 meV per spin above this order, with the structure held.", "In the model this order is stable against every small turn, so no spiral, canting or other order lies lower.", "Moments this small change their size as they turn, which the model leaves out, so the temperatures may be wrong by a factor of two or more.", "The magnons are from linear spin-wave theory without anisotropy. The higher magnons would be broadened by the electrons' spin flips. The model holds these small moments at a fixed size, so its magnons may be far off.", "The response is on a k-mesh of 864 points, with a smearing of 0.1 eV.", "A metal's distant couplings converge slowly. In our test on 142 metals of up to 16 atoms, by the force theorem, a k-mesh 1.5 times as fine, with the couplings faded out by 36 Å, changed the mean-field temperature by a median 1%. It changed those stiffnesses and magnon speeds that we would give as values by a median 3%, and one in ten by over 14%, and it reversed the order's stability against small turns in 9 of the metals.", "The remaining notes are on the crystal's structure and ground state.", "In its magnetic order, a distortion strains the crystal by up to 0.2%, which is averaged out in the structure that is given."]}, "run_times": {"this_property": ["r²SCAN single point (8 atoms, 108 k-points, spin-polarised, light settings): 12 s on 4 vCPUs (Intel Xeon).", "r²SCAN single point with exchange couplings (8 atoms, 864 k-points, spin-polarised): 5.6 min on 8 vCPUs (Intel Xeon).", "UppASD, classical Heisenberg Monte Carlo temperature scan with the model's ground state and spin waves (2 spins and 934 couplings per cell, supercells of some thousands of spins): 7.0 min on 2 vCPUs (AMD EPYC).", "Together these used 60 vCPU-minutes."]}}